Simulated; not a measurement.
{"formula": "Sm2Pt3Ge5", "space_group": "Ibam", "property": "Bader charges", "method": {"name": "r²SCAN, with Bader's analysis of the density", "program": "our DFT code", "known_error": "In our tests on ten compounds of lanthanides with 4f in the core, our DFT code's charge on the lanthanide was 0.03 to 0.08 e higher than VASP's, and no other element's differed by more."}, "notes": ["Sites are numbered by element in the order of the structure's list, and are given only where an element's atoms differ by 0.05 e or more.", "A Bader charge is not an oxidation state: in a salt it's usually smaller, and in an alloy it also counts how the atoms share the space.", "Our own script averages the atoms' charges, and gives any maximum of the density on a bond between two like atoms of a non-metal or metalloid to those atoms.", "Electrons between the atoms, as in an electride, count as an atom's unless the density has a maximum there.", "The values leave out spin–orbit coupling.", "The remaining notes are on the crystal's structure and ground state.", "Sm is calculated as trivalent, with its 4f electrons held in the core, so their moment and levels are left out. Its PAW file is pslibrary's, regenerated with an added f projector that was set by agreement with VASP.", "The ground state's values with spin–orbit coupling are our DFT code's without it, plus the changes that VASP finds in r²SCAN, since our DFT code can't add it with our PAW files that hold 4f electrons in the core."], "structure": {"cell": {"a": 10.188, "b": 11.77, "c": 6.302}, "sites": [["Sm", "8j", 0.228, 0.3689, 0], ["Pt", "4a", 0, 0, 0.25], ["Pt", "8j", 0.1102, 0.6389, 0], ["Ge", "4b", 0.5, 0, 0.25], ["Ge", "8g", 0, 0.2271, 0.25], ["Ge", "8j", 0.1544, 0.1055, 0]], "relaxed_in": "r²SCAN", "starting_structure": "a calculated one from the Materials Project"}, "values": {"mean_charges_e": {"Sm": 1.64, "Pt": -1.19, "Ge": 0.06}, "charges_of_unlike_sites_e": {"Pt1": -0.96, "Pt2": -1.31, "Ge1": 0.18, "Ge2": 0.09, "Ge3": -0.04}, "mean_basin_volumes_Å3": {"Sm": 18.6, "Pt": 22.7, "Ge": 16.7}}, "ground_state": {"method": "r²SCAN", "program": "our DFT code", "energy_above_hull_meV_per_atom": 20, "magnetic_order_without_4f_moments": "none"}, "run_times": {"this_property": ["Our DFT code, r²SCAN single point with Bader charges (20 atoms, 288 k-points): 38 s on 16 vCPUs (AMD EPYC)."]}}